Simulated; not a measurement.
{"formula": "Cu2AlBr6", "space_group": "C2/m", "property": "electric field gradients and quadrupole couplings", "method": {"name": "r²SCAN+U+rVV10 (U = 3 eV on Cu)", "program": "dft", "known_error": "In our tests on 74 crystals, none a known magnet or with a U, 83 quadrupole couplings lay typically 10% from the measured ones, but small ones can be far off, and in four salts with nearly degenerate d orbitals Fe's Mössbauer splittings were mostly 1.6 to 3 times too large."}, "notes": ["The gradients are for atoms at rest. Vzz is the tensor's principal value of largest size. A coupling is the size of eQVzz/h, for the isotope's tabulated quadrupole moment Q (Stone, IAEA, INDC(NDS)-0833, 2021). A site's number counts its element's sites in the structure's order.", "The gradients are those of the magnetic state, whose order, uneven filling of the orbitals or slight distortion can give a site a gradient or an asymmetry that the structure's symmetry forbids. Where it makes a site's atoms differ, the largest is given. An NQR line leaves out the hyperfine field of that order, which would split it.", "The remaining notes are on the crystal's structure and ground state.", "In our tests on five chlorides and bromides, the gap in r²SCAN with a U was up to 1.5 eV too narrow.", "r²SCAN+U+rVV10 can choose the wrong magnetic order, or give one to a crystal that really has none."], "caution": "Some of these results are doubtful; see the notes after them.", "values": {"sites": {"Cu1": {"Vzz_1e21_V_per_m2": 6.17, "asymmetry": 0.66, "Vzz_axis": "along c (towards a neighbouring Br)", "isotope": "63Cu", "quadrupole_coupling_size_MHz": 32.8, "highest_NQR_line_MHz": 17.6}, "Cu2": {"Vzz_1e21_V_per_m2": 6.66, "asymmetry": 0.11, "Vzz_axis": "towards a neighbouring Br", "isotope": "63Cu", "quadrupole_coupling_size_MHz": 35.5, "highest_NQR_line_MHz": 17.8}, "Al": {"Vzz_1e21_V_per_m2": 1.03, "asymmetry": 0.27, "isotope": "27Al", "quadrupole_coupling_size_MHz": 3.65, "highest_NQR_line_MHz": 1.08}, "Br1": {"Vzz_1e21_V_per_m2": -28.8, "asymmetry": 0.67, "isotope": "79Br", "quadrupole_coupling_size_MHz": 215, "highest_NQR_line_MHz": 115}, "Br2": {"Vzz_1e21_V_per_m2": -30.9, "asymmetry": 0.36, "isotope": "79Br", "quadrupole_coupling_size_MHz": 231, "highest_NQR_line_MHz": 118}, "Br3": {"Vzz_1e21_V_per_m2": 27.5, "asymmetry": 0.72, "isotope": "79Br", "quadrupole_coupling_size_MHz": 205, "highest_NQR_line_MHz": 111}, "Br4": {"Vzz_1e21_V_per_m2": 26.3, "asymmetry": 0.89, "isotope": "79Br", "quadrupole_coupling_size_MHz": 196, "highest_NQR_line_MHz": 110}}}, "structure": {"cell": {"a": 13.95, "b": 12.747, "c": 6.247, "beta": 113.65}, "sites": [["Cu", "4i", 0.1942, 0, 0.0818], ["Cu", "4i", 0.3045, 0, 0.7703], ["Al", "4g", 0, 0.2464, 0], ["Br", "4i", 0.1544, 0, 0.4185], ["Br", "4i", 0.3739, 0, 0.1745], ["Br", "8j", 0.0985, 0.1543, 0.8395], ["Br", "8j", 0.1163, 0.3373, 0.3227]], "relaxed_in": "r²SCAN+U+rVV10 (U = 3 eV on Cu)", "starting_structure": "a calculated one from the Alexandria database"}, "ground_state": {"method": "r²SCAN+U+rVV10", "program": "dft", "energy_above_hull_meV_per_atom": 49, "magnetic_order": "antiferromagnetic", "kind_of_order_is_decided_in_this_method": false}, "notes_on_the_results": {"notes": ["By Löwdin's projections, Cu1's d orbitals hold 9.77 electrons, and dxy + dx²−y² − (dxz + dyz)/2 − dz² is +0.14, with z along the axis of Vzz; Cu2's d orbitals hold 9.64 electrons, and dxy + dx²−y² − (dxz + dyz)/2 − dz² is +0.31, with z along the axis of Vzz. These counts move charge from anions to cations, so they compare only between sites with like neighbours, and to about 0.03 electron. A positive imbalance makes Vzz more positive, but uneven p orbitals, which aren't counted, often outweigh it.", "Where the asymmetry is near 1, Vzz's sign and axis say little.", "The remaining notes are on the crystal's structure and ground state.", "The crystal's relaxation began in space group C2/c with 18 atoms in the primitive cell, and didn't keep that symmetry.", "The magnetic order is undecided, since the lowest states are too close to rank with confidence.", "The gap depends on the order: in r²SCAN+U+rVV10 and on the same k-points, another state, with a net moment of 1.0 μB per formula unit, has a gap that is 0.10 eV narrower.", "The electrons with a U may settle in several states, and this is the lowest that a search found in this cell."]}, "run_times": {"this_property": ["r²SCAN+U+rVV10 single point with electric field gradients (72 atoms, 48 k-points, spin-polarised): 17 min on 32 vCPUs (Intel Xeon).", "r²SCAN+U+rVV10 single point (72 atoms, 48 k-points, spin-polarised): 29 min on 32 vCPUs (Intel Xeon).", "Together these used 24 vCPU-hours."]}}